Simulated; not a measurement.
{"formula": "TiSi2", "space_group": "Fddd", "property": "Bader charges", "method": {"name": "r²SCAN, with Bader's analysis of the density", "program": "our DFT code", "known_error": "In our tests on over 100 crystals, our DFT code's and VASP's mean charges of an element differed by 0.01 e in the median, and by about 0.3 e at most, in perchlorates, where our DFT code's match a calculation with all the electrons."}, "notes": ["A Bader charge is not an oxidation state: in a salt it's usually smaller, and in an alloy it also counts how the atoms share the space.", "Our own script averages the atoms' charges, and gives any maximum of the density on a bond between two like atoms of a non-metal or metalloid to those atoms.", "Electrons between the atoms, as in an electride, count as an atom's unless the density has a maximum there.", "The remaining notes are on the crystal's structure and ground state.", "A real form can lie above another if it is made at high pressure or temperature. DFT can also misrank two forms, as r²SCAN puts rutile above anatase, and hcp Co above bcc."], "structure": {"origin_choice": 2, "cell": {"a": 4.779, "b": 8.24, "c": 8.514}, "sites": [["Ti", "8a", 0.125, 0.125, 0.125], ["Si", "16f", 0.125, 0.4624, 0.125]], "relaxed_in": "r²SCAN", "starting_structure": "a measured one from the Crystallography Open Database"}, "values": {"mean_charges_e": {"Ti": 1.25, "Si": -0.63}, "mean_basin_volumes_Å3": {"Ti": 9.7, "Si": 16.1}}, "ground_state": {"method": "r²SCAN", "program": "our DFT code", "energy_above_hull_meV_per_atom": 23, "magnetic_order": "none"}, "notes_on_the_results": {"notes": ["The remaining notes are on the crystal's structure and ground state.", "The crystal lies 23 meV per atom above another structure of this formula, one from the Materials Project in space group Cmcm."]}, "run_times": {"this_property": ["Our DFT code, r²SCAN single point with Bader charges (6 atoms, 1,080 k-points): 6 s on 4 vCPUs (AMD EPYC)."]}}